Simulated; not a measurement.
{"formula": "MoRh2Al8", "space_group": "Immm", "property": "Bader charges", "method": {"name": "r²SCAN, with Bader's analysis of the density", "program": "our DFT code", "known_error": "In our tests on over 100 crystals, our DFT code's and VASP's mean charges of an element differed by 0.01 e in the median, and by about 0.3 e at most, in perchlorates, where our DFT code's match a calculation with all the electrons."}, "notes": ["Sites are numbered by element in the order of the structure's list, and are given only where an element's atoms differ by 0.05 e or more.", "A Bader charge is not an oxidation state: in a salt it's usually smaller, and in an alloy it also counts how the atoms share the space.", "Our own script averages the atoms' charges, and gives any maximum of the density on a bond between two like atoms of a non-metal or metalloid to those atoms.", "Electrons between the atoms, as in an electride, count as an atom's unless the density has a maximum there.", "The remaining notes are on the crystal's structure and ground state.", "r²SCAN can give a metal moments that are too large, or that the real one lacks, and can choose the wrong order."], "caution": "The crystal's structure or ground state is in some doubt; see the notes after the results.", "values": {"mean_charges_e": {"Mo": -2.38, "Rh": -4.16, "Al": 1.34}, "charges_of_unlike_sites_e": {"Al1": 1.07, "Al2": 1.43, "Al3": 1.42}, "mean_basin_volumes_Å3": {"Mo": 26.8, "Rh": 32.6, "Al": 9.2}}, "structure": {"cell": {"a": 4.023, "b": 7.437, "c": 11.055}, "sites": [["Mo", "2a", 0, 0, 0], ["Rh", "4i", 0, 0, 0.2983], ["Al", "4h", 0, 0.1901, 0.5], ["Al", "4j", 0.5, 0, 0.1505], ["Al", "8l", 0, 0.2788, 0.1599]], "relaxed_in": "r²SCAN", "starting_structure": "a calculated one from the Alexandria database"}, "ground_state": {"method": "r²SCAN", "program": "our DFT code", "energy_above_hull_meV_per_atom": 23, "magnetic_order": "ferromagnetic", "kind_of_order_is_decided_in_this_method": false}, "notes_on_the_results": {"notes": ["The remaining notes are on the crystal's structure and ground state.", "The magnetic order is undecided, since the lowest states are too close to rank with confidence."]}, "run_times": {"this_property": ["Our DFT code, r²SCAN single point with Bader charges (11 atoms, 576 k-points, spin-polarised): 39 s on 16 vCPUs (AMD EPYC)."]}}